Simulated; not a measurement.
{"formula": "Ca5Cu2N4", "space_group": "P4/ncc", "property": "elastic stiffness", "method": {"name": "r²SCAN, from the stresses under strains of about 1% with the atoms relaxed, at 0 K", "program": "dft", "known_error": "In our tests of r²SCAN on semiconductors and insulators without moments, the bulk modulus was typically 6% from the measured one (167 crystals), and the shear modulus 4%, mostly too high (57)."}, "notes": ["The constants are the independent ones, in Voigt's notation, with x along a and y in the plane of a and b.", "The first three moduli are a polycrystal's, as Hill's means of Reuss's and Voigt's bounds, and they give the sound speeds and the Debye temperature. The hydrostatic bulk modulus is a single crystal's, in the limit of zero pressure. The minimum conductivity is Cahill's estimate of what vibrations alone would carry in the same solid fully disordered, at high temperature, and isn't the crystal's.", "An elastically stable crystal can still have unstable vibrations."], "values": {"bulk_modulus_GPa": 72.0, "shear_modulus_GPa": 35.0, "young_modulus_GPa": 90.3, "poisson_ratio": 0.29, "elastically_stable": true, "elastic_constants_GPa": {"C11": 109, "C12": 54.8, "C13": 42.2, "C33": 155, "C44": 29.7, "C66": 42.9}, "density_g_per_cm3": 3.26, "hydrostatic_bulk_modulus_GPa": 71.5, "bulk_modulus_bounds_GPa": [71.5, 72.4], "shear_modulus_bounds_GPa": [33.9, 36.0], "universal_anisotropy_index": 0.33, "bulk_over_shear_modulus": 2.06, "young_moduli_along_x_y_z_GPa": [78.0, 78.0, 134], "linear_compressibilities_along_x_y_z_per_TPa": [5.18, 5.18, 3.62], "longitudinal_sound_speed_km_per_s": 6.03, "transverse_sound_speed_km_per_s": 3.28, "mean_sound_speed_km_per_s": 3.66, "debye_temperature_K": 417, "minimum_lattice_thermal_conductivity_W_per_m_K": 1.0}, "structure": {"origin_choice": 2, "cell": {"a": 7.968, "c": 12.321}, "sites": [["Ca", "4c", 0.25, 0.25, 0.1386], ["Ca", "16g", 0.078, 0.6331, 0.0899], ["Cu", "8f", 0.0924, 0.9076, 0.25], ["N", "16g", 0.052, 0.6365, 0.895]], "relaxed_in": "r²SCAN", "starting_structure": "a calculated one from the Materials Project"}, "ground_state": {"method": "r²SCAN", "program": "dft", "energy_above_hull_meV_per_atom": 0, "magnetic_order": "none"}, "notes_on_the_results": {"notes": ["The remaining notes are on the crystal's structure and ground state.", "At its size, the gap in r²SCAN is typically 20 to 40% too narrow, by our tests, and can be under half the real one."]}, "run_times": {"this_property": ["r²SCAN relaxation in a fixed cell for the elastic constants, 5 runs (44 atoms, 64 k-points): from 48 s to 2.2 min (both of those: 4 steps) on 16 vCPUs, summing to 7.4 min."]}}